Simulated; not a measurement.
{"formula": "Ni3Sn2", "space_group": "Pnma", "property": "Bader charges", "method": {"name": "r²SCAN, with Bader's analysis of the density", "program": "our DFT code", "known_error": "In our tests on over 100 crystals, our DFT code's and VASP's mean charges of an element differed by 0.01 e in the median, and by about 0.3 e at most, in perchlorates, where our DFT code's match a calculation with all the electrons."}, "notes": ["Sites are numbered by element in the order of the structure's list, and are given only where an element's atoms differ by 0.05 e or more.", "A Bader charge is not an oxidation state: in a salt it's usually smaller, and in an alloy it also counts how the atoms share the space.", "Our own script averages the atoms' charges, and gives any maximum of the density on a bond between two like atoms of a non-metal or metalloid to those atoms.", "Electrons between the atoms, as in an electride, count as an atom's unless the density has a maximum there.", "The values leave out spin–orbit coupling."], "caution": "The crystal's structure or ground state is in some doubt; see the notes after the results.", "structure": {"cell": {"a": 7.095, "b": 5.16, "c": 8.114}, "sites": [["Ni", "4c", 0.0923, 0.25, 0.1277], ["Ni", "8d", 0.2356, 0.5041, 0.876], ["Sn", "4c", 0.4039, 0.25, 0.6406], ["Sn", "4c", 0.4395, 0.25, 0.0962]], "relaxed_in": "r²SCAN", "starting_structure": "a calculated one from the Materials Project"}, "values": {"mean_charges_e": {"Ni": -0.29, "Sn": 0.44}, "charges_of_unlike_sites_e": {"Ni1": -0.33, "Ni2": -0.27}, "mean_basin_volumes_Å3": {"Ni": 12.6, "Sn": 18.2}}, "ground_state": {"method": "r²SCAN", "program": "our DFT code", "energy_above_hull_meV_per_atom": 0, "magnetic_order": "none"}, "notes_on_the_results": {"notes": ["The remaining notes are on the crystal's structure and ground state.", "Learned potentials relaxed some other structures of this formula and put them higher, and DFT didn't calculate them, so one may still be lower."]}, "run_times": {"this_property": ["Our DFT code, r²SCAN single point with Bader charges (20 atoms, 280 k-points): 23 s on 16 vCPUs (AMD EPYC)."]}}